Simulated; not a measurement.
{"formula": "Rb2NiMnS4", "space_group": "Fddd", "property": "Bader charges", "method": {"name": "r²SCAN+rVV10, with Bader's analysis of the density", "program": "our DFT code", "known_error": "In our tests on over 100 crystals, our DFT code's and VASP's mean charges of an element differed by 0.01 e in the median, and by about 0.3 e at most, in perchlorates, where our DFT code's match a calculation with all the electrons."}, "notes": ["A Bader charge is not an oxidation state: in a salt it's usually smaller, and in an alloy it also counts how the atoms share the space.", "Our own script averages the atoms' charges, and gives any maximum of the density on a bond between two like atoms of a non-metal or metalloid to those atoms.", "Electrons between the atoms, as in an electride, count as an atom's unless the density has a maximum there.", "The remaining notes are on the crystal's structure and ground state.", "Without a U, r²SCAN+rVV10 can turn an insulating sulfide or selenide with moments into a metal, as r²SCAN did GaV₄S₈ in our tests, though most such metals had no gap in HSE06 either.", "r²SCAN+rVV10 can give a metal moments that are too large, or that the real one lacks, and can choose the wrong order."], "structure": {"origin_choice": 2, "cell": {"a": 5.416, "b": 12.986, "c": 23.162}, "sites": [["Rb", "16g", 0.125, 0.125, 0.3027], ["Ni", "8a", 0.125, 0.125, 0.125], ["Mn", "8b", 0.125, 0.125, 0.625], ["S", "32h", 0.1223, 0.281, 0.8224]], "relaxed_in": "r²SCAN+rVV10", "starting_structure": "a calculated one from the Alexandria database"}, "values": {"mean_charges_e": {"Rb": 0.83, "Ni": 0.63, "Mn": 1.16, "S": -0.86}, "mean_basin_volumes_Å3": {"Rb": 27.5, "Ni": 12.1, "Mn": 10.9, "S": 31.4}}, "ground_state": {"method": "r²SCAN+rVV10", "program": "our DFT code", "energy_above_hull_meV_per_atom": 54, "magnetic_order": "antiferromagnetic"}, "run_times": {"this_property": ["Our DFT code, r²SCAN+rVV10 single point with Bader charges (16 atoms, 320 k-points, spin-polarised): 3.0 min on 16 vCPUs (Intel Xeon)."]}}